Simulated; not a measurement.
{"formula": "Li3Cr3SiO8", "space_group": "R-3m", "property": "magnetocrystalline anisotropy and orbital moments", "method": {"name": "r²SCAN with spin–orbit coupling, in the projected form, by second variation, without the spins' canting", "program": "dft", "known_error": "On insulators with first-row d³ or high-spin d⁵ ions in our tests, it missed the measured anisotropy by up to 0.35 meV per magnetic atom. On eight of those in the DFT code, second variation missed by up to 0.13 meV, which was half of that crystal's measured value, and gave the wrong sign for one with a tiny anisotropy. r²SCAN has no unique form for spins that can tilt. On 60 random magnets with small cells, in the DFT code but with older PAW data and coarser k-meshes, the spin–orbit part in its multicollinear form, which we trust less, differed from the projected form's by a median of 21%, and had the other sign for 6."}, "notes": ["These values belong to the calculated collinear order, which may well not be the real one, and another order would have others.", "Spin–orbit coupling is added to the collinear state by second variation. In r²SCAN the spin moments within atomic spheres are Cr ±2.38 μB. This calculation leaves out the U, so its moments and gap differ from the ground state's. Without spin–orbit coupling, and on a rough k-mesh, the gap is about 3.0 eV.", "The anisotropy is for 0 K, and includes the dipolar energy. We haven't tested the orbital moments against measurements.", "The remaining notes are on the crystal's structure and ground state.", "In our tests on oxides, the gap in r²SCAN with a U missed measured ones by 0.5 eV on average, and was about as often too wide as too narrow.", "r²SCAN+U can choose the wrong magnetic order, or give one to a crystal that really has none."], "caution": "The crystal's structure or ground state is in some doubt; see the notes after the results.", "values": {"anisotropy_constant_MJ_per_m3": 0.23, "anisotropy_energy_meV_per_magnetic_atom": 0.066, "easy_axis": "[−0.07 −0.13 1]", "hard_axis": "a", "direction_is_clear_of_the_known_error": false, "orbital_moments_μB": {"spins along [−0.07 −0.13 1]": {"Cr": -0.023}, "spins along [0.50 1 0.02]": {"Cr": -0.02}}}, "structure": {"cell": {"a": 5.722, "c": 14.411}, "sites": [["Li", "9d", 0.5, 0, 0.5], ["Cr", "9e", 0.5, 0, 0], ["Si", "3a", 0, 0, 0], ["O", "6c", 0, 0, 0.2577], ["O", "18h", 0.1509, 0.8491, 0.0692]], "relaxed_in": "r²SCAN+U (U = 1 eV on Cr)", "starting_structure": "a calculated one from the Alexandria database"}, "ground_state": {"method": "r²SCAN+U", "program": "dft", "energy_above_hull_meV_per_atom": 31, "magnetic_order": "antiferromagnetic", "kind_of_order_is_decided_in_this_method": false}, "notes_on_the_results": {"notes": ["In the calculated order, spins are opposed in 2/3 of the Cr–Cr pairs at 2.86 Å. The real crystal's pattern can be another.", "The easiest direction comes out as [−0.07 −0.13 1]. Spins along [0.50 1 0.02] cost 0.066 meV per magnetic atom more, and along a, the hardest, 0.095. The barrier between the first two is K = 0.234 MJ/m³. In our tests on insulators semilocal functionals have missed by as much as this K, so which direction is easiest is in some doubt. The order has less symmetry than the crystal, and this is for the domain whose spins are reversed by the shortest step along [110] and kept by that along a.", "In meV per magnetic atom, the energy along [0.50 1 0.02] less that along [−0.07 −0.13 1] is made of +0.065 from spin–orbit coupling in second variation and +0.002 from the dipolar fields between the atoms (without a sample's shape). Half the change in each element's spin–orbit energy is Li +0.000, Cr +0.063, Si +0.000, O +0.002. That splits what two elements cause together equally between them, and would add up to the first part if second order were exact.", "Orbital moments are means over a site's atoms, projected on orthogonalised (Löwdin) atomic orbitals, in second variation, and positive where parallel to the atom's spin.", "The dipolar part is summed over the spin density of the run without spin–orbit coupling. It leaves out each atom's field on itself, taking an atom to be all the points that lie nearest to it. With touching spheres as the atoms, it would be +0.008 meV per magnetic atom, in place of +0.002.", "In its projected form, r²SCAN sees the spin density only along the direction that is being tested, so a tilt of the spins away from that direction has no exchange field. Symmetry lets the spins cant when they lie along some of these directions. The projected form leaves out the energy of that canting, which can exceed the whole anisotropy, and reverse its sign. Second variation in the multicollinear form, which includes canting but can also give an ion a false anisotropy, above all one of spin ½, would make the whole energy along [0.50 1 0.02] less that along [−0.07 −0.13 1] +0.065 meV per magnetic atom, in place of +0.066.", "The finest k-mesh has 256 points, with a smearing of 0.05 eV. The directions are compared by their free energies at that smearing. The PAW data and the cutoff, of 594 eV, are the defaults of the DFT code.", "The remaining notes are on the crystal's structure and ground state.", "The magnetic order is undecided, since the lowest states are too close to rank with confidence.", "A non-collinear magnetic order, of which none was calculated, is likely to be lower.", "In its magnetic order, a distortion shifts atoms by up to 0.02 Å, which is averaged out in the structure that is given."]}, "run_times": {"this_property": ["r²SCAN single point (30 atoms, 32 k-points, spin-polarised): 59 s on 4 vCPUs (Intel Xeon).", "NumPy and SciPy, dipolar sum over the spin density: 35 s on 4 vCPUs (Intel Xeon).", "r²SCAN single point with force-theorem magnetic anisotropy, continued from the converged state, 3 runs (30 atoms, 32 k-points, spin-polarised): from 3.6 min to 20 min (256-point k-mesh for the non-self-consistent bands) on 4 vCPUs (Intel Xeon), summing to 39 min.", "Together these used 2.7 vCPU-hours."]}}